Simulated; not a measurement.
{"formula": "VP2O7", "space_group": "C2/c", "property": "a calculation that gave no result", "of": {"calculation": "magnetocrystalline anisotropy", "settings": {"functional": "r2SCAN", "self-consistent": false}}, "method": {"name": "magnetocrystalline anisotropy, for the crystal as relaxed in r²SCAN+U (U = 1 eV on V)", "program": "dft"}, "notes": ["The remaining notes are on the crystal's structure and ground state.", "A real form can lie above another if it is made at high pressure or temperature. DFT can also misrank two forms, as r²SCAN puts rutile above anatase, and hcp Co above bcc.", "r²SCAN+U can choose the wrong magnetic order, or give one to a crystal that really has none.", "A U can give moments to a compound with one d electron that really has none, as it does the metal SrVO₃, and VO₂, whose ions really pair."], "caution": "The crystal's structure or ground state is in some doubt; see the notes after the results.", "structure": {"cell": {"a": 15.099, "b": 4.168, "c": 9.561, "beta": 126.42}, "sites": [["V", "4e", 0, 0.2549, 0.25], ["P", "8f", 0.1707, 0.0047, 0.1514], ["O", "4e", 0, 0.6366, 0.25], ["O", "8f", 0.0884, 0.1685, 0.1635], ["O", "8f", 0.1339, 0.1552, 0.4857], ["O", "8f", 0.2362, 0.2463, 0.8073]], "relaxed_in": "r²SCAN+U (U = 1 eV on V)", "starting_structure": "a measured one from the Crystallography Open Database"}, "ground_state": {"method": "r²SCAN+U", "program": "dft", "energy_above_hull_meV_per_atom": 20, "magnetic_order": "antiferromagnetic", "kind_of_order_is_decided_in_this_method": false}, "notes_on_the_results": {"notes": ["The anisotropy is not settled, since second variation couldn't be solved, and self-consistent runs alone aren't made for an order of so low a symmetry. The finest k-mesh has 54 points, with a smearing of 0.05 eV.", "The remaining notes are on the crystal's structure and ground state.", "The crystal lies 20 meV per atom above another structure of this formula, one from Alexandria in space group P-1.", "The magnetic order is undecided, since the lowest states are too close to rank with confidence.", "The gap depends on the order: in r²SCAN+U and on the same k-points, another state, with a net moment of 1.0 μB per formula unit, has a gap that is 0.15 eV narrower."]}, "run_times": {"this_calculation": ["r²SCAN single point with force-theorem magnetic anisotropy, stopped by an error (20 atoms, 54 k-points, spin-polarised): 48 s on 16 vCPUs (AMD EPYC).", "r²SCAN single point (20 atoms, 54 k-points, spin-polarised): 69 s on 4 vCPUs (AMD EPYC).", "pymatgen, Ewald sums of magnetic dipoles: 1 s on 4 vCPUs (AMD EPYC).", "Together these used 17 vCPU-minutes."]}}